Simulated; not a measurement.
{"formula": "Mn3OF5", "space_group": "C2/m", "property": "infrared spectrum", "method": {"name": "r²SCAN+U (U = 1.7 eV on Mn), from the harmonic vibrations at Γ and the Born charges, with those charges from Berry phases, and with the electronic permittivity in HSE06", "program": "dft", "known_error": "In our tests of r²SCAN on 200 measured infrared and Raman lines of 41 crystals, half of the frequencies were within 1.6% and nine in ten within 7%, soft ones worst, but no intensity was compared with a measurement; none of those tests was on a magnet."}, "notes": ["In our tests HSE06's electronic permittivity was 5% below the measured one in MnO, and 7 to 25% below PBEsol+U's in four oxides.", "By symmetry, the optical modes are 14Ag + 10Bg, seen in Raman spectra alone; and 10Au + 17Bu, seen in infrared spectra alone.", "Only a few kinds of bond are examined in naming a mode's motion, so it may also stretch others.", "The lines are at their harmonic, transverse frequencies. Stability away from Γ wasn't calculated. Intensities are areas, averaged over directions and for a mole of the formula as it's written. A relative one has the largest as 100, and is null where symmetry forbids the line. Brackets give the direction of the field that is absorbed. Only the main shares of the kinetic energy are given.", "The remaining notes are on the crystal's structure and ground state.", "In our tests on five chlorides and bromides, the gap in r²SCAN with a U was up to 1.5 eV too narrow. We have tested no fluoride, whose gap may be several eV too narrow.", "r²SCAN+U can choose the wrong magnetic order, or give one to a crystal that really has none."], "structure": {"cell": {"a": 9.264, "b": 7.018, "c": 7.426, "beta": 111.41}, "sites": [["Mn", "2a", 0, 0, 0], ["Mn", "2c", 0, 0, 0.5], ["Mn", "4i", 0.3406, 0, 0.8225], ["Mn", "4i", 0.3518, 0, 0.3452], ["O", "4i", 0.4358, 0, 0.6188], ["F", "4g", 0, 0.2958, 0], ["F", "4i", 0.1273, 0, 0.3107], ["F", "4i", 0.2508, 0, 0.0551], ["F", "8j", 0.162, 0.1923, 0.6813]], "relaxed_in": "r²SCAN+U (U = 1.7 eV on Mn)", "starting_structure": "a calculated one from the Materials Project"}, "values": {"infrared_active_lines": 27, "strongest_line_cm-1": 293, "its_intensity_km_per_mol": 487, "total_intensity_km_per_mol": 2766, "highest_polar_longitudinal_frequency_cm-1": 627, "lines": [{"frequency_cm-1": 59, "symmetry": "Bg", "relative_intensity": null, "raman_active": true, "kinetic_energy": "F 86%"}, {"frequency_cm-1": 70, "symmetry": "Au (∥ b)", "relative_intensity": 0, "raman_active": false, "kinetic_energy": "Mn 66%, F 32%"}, {"frequency_cm-1": 94, "symmetry": "Bu (⊥ b)", "relative_intensity": 4, "raman_active": false, "kinetic_energy": "Mn 72%, F 25%"}, {"frequency_cm-1": 105, "symmetry": "Bg", "relative_intensity": null, "raman_active": true, "kinetic_energy": "Mn 69%, F 29%"}, {"frequency_cm-1": 124, "symmetry": "Bu (⊥ b)", "relative_intensity": 0, "raman_active": false, "kinetic_energy": "Mn 76%, F 21%"}, {"frequency_cm-1": 130, "symmetry": "Ag", "relative_intensity": null, "raman_active": true, "kinetic_energy": "F 81%, Mn 16%"}, {"frequency_cm-1": 132, "symmetry": "Bg", "relative_intensity": null, "raman_active": true, "kinetic_energy": "F 83%, Mn 16%"}, {"frequency_cm-1": 135, "symmetry": "Au (∥ b)", "relative_intensity": 1, "raman_active": false, "kinetic_energy": "F 90%"}, {"frequency_cm-1": 139, "symmetry": "Bu (⊥ b)", "relative_intensity": 0, "raman_active": false, "kinetic_energy": "F 58%, Mn 39%"}, {"frequency_cm-1": 156, "symmetry": "Au (∥ b)", "relative_intensity": 0, "raman_active": false, "kinetic_energy": "F 45%, Mn 37%, O 18%"}, {"frequency_cm-1": 157, "symmetry": "Bg", "relative_intensity": null, "raman_active": true, "kinetic_energy": "F 86%"}, {"frequency_cm-1": 159, "symmetry": "Bu (⊥ b)", "relative_intensity": 40, "raman_active": false, "kinetic_energy": "F 70%, Mn 28%"}, {"frequency_cm-1": 162, "symmetry": "Ag", "relative_intensity": null, "raman_active": true, "kinetic_energy": "Mn 76%, F 18%"}, {"frequency_cm-1": 175, "symmetry": "Au (∥ b)", "relative_intensity": 0, "raman_active": false, "kinetic_energy": "F 85%"}, {"frequency_cm-1": 189, "symmetry": "Bu (⊥ b)", "relative_intensity": 6, "raman_active": false, "kinetic_energy": "Mn 68%, F 31%"}, {"frequency_cm-1": 198, "symmetry": "Au (∥ b)", "relative_intensity": 20, "raman_active": false, "kinetic_energy": "F 59%, Mn 36%"}, {"frequency_cm-1": 199, "symmetry": "Bg", "relative_intensity": null, "raman_active": true, "kinetic_energy": "F 60%, O 28%"}, {"frequency_cm-1": 212, "symmetry": "Ag", "relative_intensity": null, "raman_active": true, "kinetic_energy": "Mn 54%, F 46%"}, {"frequency_cm-1": 220, "symmetry": "Ag", "relative_intensity": null, "raman_active": true, "kinetic_energy": "F 71%, Mn 28%", "motion": "stretches Mn–F"}, {"frequency_cm-1": 225, "symmetry": "Bu (⊥ b)", "relative_intensity": 2, "raman_active": false, "kinetic_energy": "Mn 54%, F 46%"}, {"frequency_cm-1": 242, "symmetry": "Bg", "relative_intensity": null, "raman_active": true, "kinetic_energy": "F 51%, Mn 48%"}, {"frequency_cm-1": 249, "symmetry": "Bg", "relative_intensity": null, "raman_active": true, "kinetic_energy": "F 82%, Mn 16%", "motion": "stretches Mn–F"}, {"frequency_cm-1": 249, "symmetry": "Bg", "relative_intensity": null, "raman_active": true, "kinetic_energy": "O 54%, F 42%"}, {"frequency_cm-1": 252, "symmetry": "Au (∥ b)", "relative_intensity": 17, "raman_active": false, "kinetic_energy": "Mn 82%, F 18%"}, {"frequency_cm-1": 256, "symmetry": "Ag", "relative_intensity": null, "raman_active": true, "kinetic_energy": "Mn 63%, F 36%"}, {"frequency_cm-1": 258, "symmetry": "Bu (⊥ b)", "relative_intensity": 6, "raman_active": false, "kinetic_energy": "Mn 86%"}, {"frequency_cm-1": 264, "symmetry": "Ag", "relative_intensity": null, "raman_active": true, "kinetic_energy": "F 84%"}, {"frequency_cm-1": 271, "symmetry": "Bu (⊥ b)", "relative_intensity": 41, "raman_active": false, "kinetic_energy": "F 78%, Mn 22%", "motion": "stretches Mn–F"}, {"frequency_cm-1": 277, "symmetry": "Au (∥ b)", "relative_intensity": 52, "raman_active": false, "kinetic_energy": "Mn 54%, O 34%", "motion": "stretches Mn–F"}, {"frequency_cm-1": 281, "symmetry": "Bu (⊥ b)", "relative_intensity": 13, "raman_active": false, "kinetic_energy": "F 52%, Mn 47%"}, {"frequency_cm-1": 293, "symmetry": "Bu (⊥ b)", "relative_intensity": 100, "raman_active": false, "kinetic_energy": "F 54%, Mn 44%", "motion": "stretches Mn–F"}, {"frequency_cm-1": 307, "symmetry": "Bg", "relative_intensity": null, "raman_active": true, "kinetic_energy": "F 97%", "motion": "stretches Mn–F"}, {"frequency_cm-1": 324, "symmetry": "Bu (⊥ b)", "relative_intensity": 12, "raman_active": false, "kinetic_energy": "F 63%, Mn 32%", "motion": "stretches Mn–F"}, {"frequency_cm-1": 324, "symmetry": "Ag", "relative_intensity": null, "raman_active": true, "kinetic_energy": "F 75%, Mn 17%", "motion": "stretches Mn–F"}, {"frequency_cm-1": 330, "symmetry": "Au (∥ b)", "relative_intensity": 6, "raman_active": false, "kinetic_energy": "F 80%", "motion": "stretches Mn–F"}, {"frequency_cm-1": 334, "symmetry": "Bg", "relative_intensity": null, "raman_active": true, "kinetic_energy": "F 84%, Mn 15%", "motion": "stretches Mn–F"}, {"frequency_cm-1": 338, "symmetry": "Bu (⊥ b)", "relative_intensity": 35, "raman_active": false, "kinetic_energy": "F 69%, Mn 29%", "motion": "stretches Mn–F"}, {"frequency_cm-1": 339, "symmetry": "Ag", "relative_intensity": null, "raman_active": true, "kinetic_energy": "F 74%, Mn 22%", "motion": "stretches Mn–F"}, {"frequency_cm-1": 353, "symmetry": "Au (∥ b)", "relative_intensity": 2, "raman_active": false, "kinetic_energy": "F 68%, Mn 22%", "motion": "stretches Mn–F"}, {"frequency_cm-1": 378, "symmetry": "Bu (⊥ b)", "relative_intensity": 56, "raman_active": false, "kinetic_energy": "F 77%, Mn 16%", "motion": "stretches Mn–F"}, {"frequency_cm-1": 379, "symmetry": "Au (∥ b)", "relative_intensity": 69, "raman_active": false, "kinetic_energy": "F 76%, Mn 20%", "motion": "stretches Mn–F"}, {"frequency_cm-1": 385, "symmetry": "Ag", "relative_intensity": null, "raman_active": true, "kinetic_energy": "F 69%, Mn 28%", "motion": "stretches Mn–F"}, {"frequency_cm-1": 399, "symmetry": "Bu (⊥ b)", "relative_intensity": 5, "raman_active": false, "kinetic_energy": "F 86%", "motion": "stretches Mn–F"}, {"frequency_cm-1": 408, "symmetry": "Ag", "relative_intensity": null, "raman_active": true, "kinetic_energy": "F 72%, Mn 19%", "motion": "stretches Mn–F"}, {"frequency_cm-1": 425, "symmetry": "Bu (⊥ b)", "relative_intensity": 19, "raman_active": false, "kinetic_energy": "F 89%", "motion": "stretches Mn–F"}, {"frequency_cm-1": 444, "symmetry": "Ag", "relative_intensity": null, "raman_active": true, "kinetic_energy": "F 88%", "motion": "stretches Mn–F"}, {"frequency_cm-1": 461, "symmetry": "Ag", "relative_intensity": null, "raman_active": true, "kinetic_energy": "O 59%, F 21%, Mn 20%", "motion": "stretches Mn–O"}, {"frequency_cm-1": 477, "symmetry": "Ag", "relative_intensity": null, "raman_active": true, "kinetic_energy": "F 64%, Mn 32%", "motion": "stretches Mn–F"}, {"frequency_cm-1": 556, "symmetry": "Bu (⊥ b)", "relative_intensity": 22, "raman_active": false, "kinetic_energy": "O 75%, Mn 22%", "motion": "stretches Mn–O"}, {"frequency_cm-1": 582, "symmetry": "Bu (⊥ b)", "relative_intensity": 37, "raman_active": false, "kinetic_energy": "O 75%, Mn 22%", "motion": "stretches Mn–O"}, {"frequency_cm-1": 625, "symmetry": "Ag", "relative_intensity": null, "raman_active": true, "kinetic_energy": "O 94%", "motion": "stretches Mn–O"}]}, "ground_state": {"method": "r²SCAN+U", "program": "dft", "energy_above_hull_meV_per_atom": 21, "magnetic_order": "antiferromagnetic"}, "notes_on_the_results": {"notes": ["The Born charges, as means over directions and each element's atoms, are 2.48 for Mn, −0.88 for O and −1.31 for F. A line's dipole needn't follow from the mean Born charges, since their principal values run from 1.62 to 3.28 for Mn, from −1.20 to −0.55 for O and from −2.36 to −0.61 for F."]}, "run_times": {"this_property": ["r²SCAN+U finite-difference Γ-point phonons with their ground state (36 atoms, 60 k-points, spin-polarised): 39 min on 16 vCPUs (AMD EPYC).", "r²SCAN+U single point with Berry-phase polarisation, 34 runs (36 atoms, 120 k-points, spin-polarised): 51 s to 2.7 min each on 16 vCPUs (AMD EPYC), summing to 66 min.", "HSE06 single point (36 atoms, 3×3×3 k-mesh, spin-polarised): 18 min on 16 vCPUs (AMD EPYC).", "HSE06 DFPT permittivity and Born charges with their ground state (36 atoms, 3×3×3 k-mesh, further k-points of its own for the field's response, spin-polarised): 13 min on 32 vCPUs (AMD EPYC).", "Together these used 40 vCPU-hours."]}}